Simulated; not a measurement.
{"formula": "NbFe6Al5", "space_group": "Immm", "property": "magnetic moments under pressure", "method": {"name": "r²SCAN, from cells of slightly less and more volume with the shape and atoms relaxed, at 0 K", "program": "dft", "known_error": "In our tests of r²SCAN on three strongly magnetic metals, the net moment's fall with pressure was within 12% of the measured one in two of them, but three times too small in YFe₂, and in 29 crystals whose d ln m/d ln V was 1 or more, another meta-GGA found no magnetic order in half, and typically differed by a factor of two in the rest."}, "notes": ["The remaining notes are on the crystal's structure and ground state.", "r²SCAN puts the magnetic metals Cr, Fe and Co too low in energy beside many of their compounds, so one that has been made can seem unstable, most of all where that element is among its competing phases.", "r²SCAN can give a metal moments that are too large, or that the real one lacks, and can choose the wrong order."], "values": {"log_moment_slope_with_log_volume": 2.57, "hydrostatic_bulk_modulus_GPa": 109}, "structure": {"cell": {"a": 4.233, "b": 5.739, "c": 12.652}, "sites": [["Nb", "2a", 0, 0, 0], ["Fe", "4h", 0, 0.2344, 0.5], ["Fe", "8l", 0, 0.2634, 0.1677], ["Al", "2d", 0.5, 0, 0.5], ["Al", "4i", 0, 0, 0.3287], ["Al", "4j", 0.5, 0, 0.162]], "relaxed_in": "r²SCAN", "starting_structure": "a calculated one from the Alexandria database"}, "ground_state": {"method": "r²SCAN", "program": "dft", "energy_above_hull_meV_per_atom": 116, "magnetic_order": "antiferromagnetic"}, "notes_on_the_results": {"notes": ["With 2% less and more volume (steps of 0.02 in ln V), and the shape and atoms relaxed, in the same magnetic order, the pressure changes by +2.24 and −2.11 GPa, which is a bulk modulus of 109 GPa. Each 1% of volume changes a by 0.39%, b by 0.23% and c by 0.38%.", "The integral of the spin density's size, which is 1.15 μB per atom, changes by −5.43% when squeezed and by +4.85% when stretched, so d ln m/d ln V is 2.57."]}, "run_times": {"this_property": ["r²SCAN relaxation in a fixed cell, 8 runs (24 atoms, 288 k-points, spin-polarised): from 22 s (2 steps) to 69 s (3 steps) on 16 vCPUs (AMD EPYC), summing to 5.2 min."]}}